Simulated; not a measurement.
{"formula": "Y5PtAg2", "space_group": "Pbam", "property": "relaxed structure and formation energy", "method": {"name": "r²SCAN", "program": "dft", "known_error": "On alloys and other crystals with few anions or none in our tests, it missed measured formation enthalpies by 0.05 eV per atom and volumes by 1.5% on average. Its competing phases and elements may have used any of our builds. Put on one zero, their energies agreed within 0.13 meV per atom in nine of ten, but about one magnetic run in fifty ended in another state."}, "notes": ["A learned potential took the relaxation's first steps, and DFT finished it. No distortion of lower symmetry was looked for, except any that an order of spins or orbitals brings, so the crystal may be unstable against one.", "The values with spin–orbit coupling rest on a further run, with no atom moved. All the others leave it out.", "The hull is built from a list of measured and predicted phases of these elements, in the same method. Most of those were relaxed by a learned potential and then loosely by DFT, which in a few left the potential's cell as it was.", "In our tests the cohesive energies of 22 transition metals missed by 0.4 eV per atom on average, and a compound carries its elements' errors in proportion.", "The states at the Fermi level are averaged over about 0.1 eV.", "A label such as Y1 counts that element's sites, in the structure's order.", "The formation energy is relative to hcp Y (ferromagnetic in r²SCAN, unlike the real metal; the moments lower that metal by about 40 meV per Y atom), fcc Pt and fcc Ag.", "Our list of phases has no other structure of this formula, so none was compared."], "structure": {"cell": {"a": 6.919, "b": 11.996, "c": 4.974}, "sites": [["Y", "2a", 0, 0, 0], ["Y", "4g", 0.1526, 0.291, 0], ["Y", "4h", 0.1738, 0.5922, 0.5], ["Pt", "2c", 0, 0.5, 0], ["Ag", "4h", 0.0832, 0.8456, 0.5]], "relaxed_in": "r²SCAN", "before_relaxation": {"source": "a calculated one from the Alexandria database", "space_group": "Pbam", "cell": {"a": 6.906, "b": 12.126, "c": 4.969}, "sites": [["Y", "2a", 0, 0, 0], ["Y", "4g", 0.1505, 0.2883, 0], ["Y", "4h", 0.1724, 0.5922, 0.5], ["Pt", "2c", 0, 0.5, 0], ["Ag", "4h", 0.087, 0.8454, 0.5]]}}, "values": {"formation_energy_eV_per_atom": -0.497, "energy_above_hull_meV_per_atom": 43, "cohesive_energy_eV_per_atom": 4.5, "band_gap_eV": 0.0, "states_at_fermi_level_per_eV_per_atom": 0.92, "unenhanced_sommerfeld_coefficient_mJ_per_K2_per_mol_of_atoms": 2.18, "density_g_per_cm3": 6.88, "volume_Å3_per_atom": 25.8, "magnetic_order": "none", "formation_energy_with_spin_orbit_eV_per_atom": -0.495, "band_gap_with_spin_orbit_eV": 0.0, "states_at_fermi_level_with_spin_orbit_per_eV_per_atom": 0.92, "dimensions_of_bonding": 3, "is_polar": false, "nearest_neighbours_Å": {"Y–Pt": 2.72, "Y–Ag": 2.93}, "neighbours": {"Y1": "4 Ag at 3.15 Å, 2 Pt at 3.46 Å and 8 Y (2 at 3.47, 4 at 3.54 and 2 at 3.65 Å)", "Y2": "1 Pt at 2.72 Å, 4 Ag (2 at 3.16 and 2 at 3.40 Å) and 8 Y at 3.47 to 3.65 Å", "Y3": "3 Ag (1 at 2.93, 1 at 3.10 and 1 at 3.40 Å), 2 Pt at 2.98 Å and 7 Y at 3.27 to 3.65 Å", "Pt": "8 Y (2 at 2.72, 4 at 2.98 and 2 at 3.46 Å) [distorted cube]", "Ag": "9 Y at 2.93 to 3.40 Å"}, "shortest_distances_of_other_pairs_Å": {"Ag–Ag": 3.88}, "lowest_mixture_of_other_formulas": [{"formula": "YAg", "space_group": "Pm-3m", "share_of_atoms": 0.5, "formation_energy_eV_per_atom": -0.323, "structure_is_from": "the Materials Project"}, {"formula": "Y3Pt", "space_group": "Pnma", "share_of_atoms": 0.5, "formation_energy_eV_per_atom": -0.756, "structure_is_from": "the Materials Project"}], "energy_above_that_mixture_meV_per_atom": 43}, "notes_on_the_results": {"notes": ["No lower state came from starting with parallel or opposed spins."]}, "run_times": {"relaxation_and_ground_state": ["The learned potential PET-MAD, first guess at the structure, which DFT may not use (16 atoms): 11 s on 4 vCPUs (Intel Xeon).", "r²SCAN single point, 2 runs (16 atoms): 18 s (24 k-points, spin-polarised) and 28 s (105 k-points, light settings) on 4 vCPUs.", "r²SCAN single point, 19 runs (16 atoms): from 11 s to 37 s (both of those: 105 k-points, spin-polarised, light settings) on 16 vCPUs (Intel Xeon), summing to 6.8 min.", "r²SCAN relaxation (16 atoms, 96 k-points, 6 steps): 27 s on 16 vCPUs (Intel Xeon).", "r²SCAN single point with band energies (16 atoms, 120 k-points, bands at 127 k-points): 32 s on 16 vCPUs (Intel Xeon).", "r²SCAN single point with density of states (16 atoms, 64 k-points, 512-point k-mesh for the density of states): 20 s on 16 vCPUs (Intel Xeon).", "r²SCAN+SOC single point with density of states (16 atoms, 64 k-points, 512-point k-mesh for the density of states): 93 s on 16 vCPUs (Intel Xeon).", "Together these used 2.6 vCPU-hours."]}}